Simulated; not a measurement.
{"formula": "BaPdNp2S4", "space_group": "Cmcm", "property": "magnetic ground state among collinear orders", "method": {"name": "r²SCAN", "program": "dft", "known_error": "On compounds of Ce, Yb and the actinides in our tests, it told rightly whether a magnet has a net moment or is an antiferromagnet in 29 of 41, and gave moments to 30 of 43 that have no magnetic order."}, "notes": ["The moments are spins alone, and a site's is that within a sphere whose radius is about 0.4 of its atom's shortest bond.", "A label such as S1 counts that element's sites, in the structure's order.", "The values with spin–orbit coupling rest on a further run, with no atom moved and the spins started along c. All the others leave it out. A small change in an actinide's spin doesn't show that the coupling matters little.", "A partly filled 5f shell has several states in r²SCAN, and a calculation can end in one that is up to 0.1 eV per atom above the lowest, with another gap and another ranking of the magnetic orders.", "The moments on neptunium are the spins alone, without the orbital moment, which opposes the spin and is usually as large or larger. The real moments on neptunium, and their order, may be quite different, or they may vanish.", "The fillings of the 5f orbitals in these states weren't compared, so some of the difference between them may not be a coupling of the spins.", "r²SCAN puts the filled 5f levels of neptunium too high and the empty ones too low, so the real gap may be much wider than r²SCAN's.", "With spin–orbit coupling a gap in r²SCAN is usually too narrow, so it needn't be nearer the real one than the gap without."], "caution": "Some of these results are doubtful; see the notes after them.", "structure": {"cell": {"a": 4.106, "b": 13.703, "c": 13.914}, "sites": [["Ba", "4c", 0, 0.1124, 0.25], ["Pd", "4c", 0, 0.8431, 0.25], ["Np", "8f", 0, 0.367, 0.0672], ["S", "4a", 0, 0, 0], ["S", "4c", 0, 0.4469, 0.25], ["S", "8f", 0, 0.2691, 0.6112]], "relaxed_in": "r²SCAN", "starting_structure": "a calculated one from the Alexandria database"}, "values": {"magnetic_order": "antiferromagnetic", "kind_of_order_is_decided_in_this_method": true, "net_moment_μB_per_formula_unit": 0.0, "site_moments_μB": {"Np": [3.64, -3.64], "S1": [0.04, -0.04]}, "with_spin_orbit": {"sizes_of_spin_moments_μB": {"Np": 3.49}}, "without_it_on_the_same_k_points": {"sizes_of_spin_moments_μB": {"Np": 3.64}}, "list_of_orders": [{"order": "the ground state's order (spins opposed in none of the Np–Np pairs at 4.10 Å, none at 4.24 Å, all at 5.09 Å and none at 5.80 Å)", "energy_meV_per_magnetic_atom": -29}, {"order": "spins opposed in 2/3 of the Np–Np pairs at 4.10 Å, half at 4.24 Å, none at 5.09 Å and all at 5.80 Å", "energy_meV_per_magnetic_atom": -24}, {"order": "spins opposed in 2/3 of the Np–Np pairs at 4.10 Å, half at 4.24 Å, all at 5.09 Å and all at 5.80 Å", "energy_meV_per_magnetic_atom": -23}, {"order": "spins opposed in all of the Np–Np pairs at 4.10 Å, half at 4.24 Å, none at 5.09 Å and none at 5.80 Å", "energy_meV_per_magnetic_atom": -18.9}, {"order": "parallel spins", "energy_meV_per_magnetic_atom": 0}]}, "ground_state": {"method": "r²SCAN", "program": "dft", "energy_above_hull_meV_per_atom": 0}, "notes_on_the_results": {"notes": ["By their coarse meshes of k-points, the list's energies can be several meV off.", "Spins are parallel out to 4.24 Å, and opposed in all of the Np–Np pairs at 5.09 Å and in none at 5.80 Å. The spins form (001) layers 1.9 to 5.1 Å apart, two up and two down. The pairs that S bridges at over 140° are Np–S–Np at 5.80 Å (180°), all parallel.", "This is the lowest state found from 13 collinear starts. The list's distances and energies, per Np, are from rougher runs with fewer k-points, on the structure relaxed from parallel spins. With the two compared states relaxed and with the full k-points, this state lies 26 meV per Np below parallel spins. The list leaves out further states, from −12.8 up."]}}